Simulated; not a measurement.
{"formula": "K2PmDySe4", "space_group": "P2/m", "property": "Bader charges", "method": {"name": "r²SCAN+rVV10, with Bader's analysis of the density", "program": "our DFT code", "known_error": "In our tests on ten compounds of lanthanides with 4f in the core, our DFT code's charge on the lanthanide was 0.03 to 0.08 e higher than VASP's, and no other element's differed by more."}, "notes": ["A Bader charge is not an oxidation state: in a salt it's usually smaller, and in an alloy it also counts how the atoms share the space.", "Our own script averages the atoms' charges, and gives any maximum of the density on a bond between two like atoms of a non-metal or metalloid to those atoms.", "The remaining notes are on the crystal's structure and ground state.", "Pm and Dy are calculated as trivalent, with their 4f electrons held in the core, so those moments and levels are left out. Their PAW files are pslibrary's, regenerated with an added f projector that was set by agreement with VASP.", "The gap in r²SCAN+rVV10 is usually too narrow, but the 4f levels that are left out, above all Pr's and Tb's, can really lie inside a wide gap, and make the real one narrower still."], "structure": {"cell": {"a": 7.317, "b": 4.224, "c": 7.944, "beta": 107.87}, "sites": [["K", "1a", 0, 0, 0], ["K", "1e", 0.5, 0.5, 0], ["Pm", "1f", 0, 0.5, 0.5], ["Dy", "1g", 0.5, 0, 0.5], ["Se", "2m", 0.2433, 0, 0.7116], ["Se", "2n", 0.2697, 0.5, 0.2913]], "relaxed_in": "r²SCAN+rVV10", "starting_structure": "a calculated one from the Alexandria database"}, "values": {"mean_charges_e": {"K": 0.8, "Pm": 1.88, "Dy": 1.9, "Se": -1.34}, "mean_basin_volumes_Å3": {"K": 21.3, "Pm": 19.2, "Dy": 16.7, "Se": 38.8}}, "ground_state": {"method": "r²SCAN+rVV10", "program": "our DFT code", "energy_above_hull_meV_per_atom": 3, "magnetic_order_without_4f_moments": "none"}, "run_times": {"this_property": ["Our DFT code, r²SCAN+rVV10 single point with Bader charges (8 atoms, 168 k-points): 39 s on 4 vCPUs (Intel Xeon)."]}}